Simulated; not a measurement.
{"formula": "Sn3W(PO4)6", "space_group": "R3", "property": "phonon spectrum", "method": {"name": "harmonic phonons by finite displacements in r²SCAN", "program": "The DFT code for the forces and phonopy 4.13 for the interpolation, with our own scripts for the force constants and sums", "known_error": "In our tests of r²SCAN on insulators without moments, the highest optical frequency at Γ, without any longitudinal shift, was typically 1.3% from the measured one (91 crystals) and the entropy at 298 K 1.2% (62), with nine in ten within about 6 and 4%, but one soft polar mode was 30% too low."}, "notes": ["The force constants are from frozen waves at 4 distinct wavevectors, on a superlattice that is at least 17 Å across.", "The LO–TO splitting is from Born charges and ε∞ found by perturbation theory with r²SCAN.", "The optical frequencies at Γ are without the shift of the longitudinal modes.", "The sums over the modes are given whether or not the crystal survives to each temperature, and leave out anharmonicity and thermal expansion.", "An instability between the calculated wavevectors could be missed, as could a weak one to a uniform strain.", "The Debye temperature is that of a Debye spectrum with the same mean frequency, and can lie far from the usual one, which rests on the sound waves.", "The dispersion's lines are in the reciprocal axes of the conventional cell, and run from Γ up to the wave that doubles the primitive cell. A point with * is interpolated, which is least sure for the lowest branches, and can make a real mode imaginary. At ζ = 0 the longitudinal modes have their shift for that direction. Only the lowest and the highest modes are listed, and … stands for the rest.", "Wavevectors q are in the reciprocal axes of the conventional cell.", "The values leave out spin–orbit coupling.", "The remaining notes are on the crystal's structure and ground state.", "In a wide-gap oxide of Ti, V, Nb, Ta, Mo or W, the gap in r²SCAN is typically 0 to 15% below the measured edge of absorption, by our tests.", "With spin–orbit coupling a gap in r²SCAN is usually too narrow, so it needn't be nearer the real one than the gap without."], "caution": "The crystal's structure or ground state is in some doubt; see the notes after the results.", "structure": {"cell": {"a": 8.501, "c": 22.453}, "sites": [["Sn", "3a", 0, 0, 0], ["Sn", "3a", 0, 0, 0.2137], ["Sn", "3a", 0, 0, 0.5053], ["W", "3a", 0, 0, 0.7154], ["P", "9b", -0.0002, 0.2867, 0.6071], ["P", "9b", -0.0037, 0.7163, 0.109], ["O", "9b", -0.0048, 0.8177, 0.7645], ["O", "9b", 0.0059, 0.8085, 0.0507], ["O", "9b", 0.0722, 0.2209, 0.5569], ["O", "9b", 0.0875, 0.2263, 0.2647], ["O", "9b", 0.1878, 0.7441, 0.8271], ["O", "9b", 0.1775, 0.729, 0.1206], ["O", "9b", 0.128, 0.4875, 0.6158], ["O", "9b", 0.1526, 0.4826, 0.3321]], "relaxed_in": "r²SCAN", "starting_structure": "a calculated one from the Materials Project"}, "values": {"has_imaginary_modes": false, "highest_frequency_cm-1": 1289, "optical_frequencies_at_gamma_cm-1": [63, 63, 103, 103, 109, 120, 120, 132, 133, 133, 138, 152, 152, 157, 159, 163, 163, 177, 193, 193, 196, 203, 203, 217, 233, 239, 239, 252, 256, 256, 264, 290, 290, 303, 306, 306, 328, 328, 335, 347, 347, 352, 364, 372, 372, 386, 386, 412, 412, 425, 425, 425, 438, 441, 451, 451, 464, 536, 536, 552, 554, 554, 564, 573, 573, 575, 588, 588, 589, 623, 629, 629, 648, 648, 659, 872, 872, 893, 906, 906, 1058, 1058, 1073, 1073, 1073, 1091, 1091, 1095, 1119, 1119, 1126, 1130, 1130, 1153, 1160, 1160, 1165, 1238, 1280], "highest_longitudinal_frequency_at_gamma_cm-1": 1289, "frequencies_at_zone_boundary_cm-1": {"q = (1/2, 0, 1/2)": [48, 60, 64, 74, 79, 87, 91, 103, 108, 114, 121, 125, 130, 136, 144, 153, 158, 162, 167, 187, 188, 194, 200, 204, 207, 209, 220, 225, 228, 233, 235, 250, 254, 270, 278, 286, 311, 324, 325, 326, 329, 336, 340, 352, 358, 364, 372, 378, 391, 402, 408, 412, 422, 427, 429, 434, 443, 449, 452, 464, 543, 546, 549, 557, 560, 566, 570, 575, 578, 581, 583, 587, 632, 634, 636, 642, 647, 658, 869, 880, 906, 918, 936, 1058, 1063, 1069, 1072, 1080, 1088, 1093, 1104, 1117, 1120, 1124, 1132, 1148, 1150, 1158, 1169, 1222, 1253, 1277], "q = (0, 1/2, 1)": [55, 63, 67, 75, 83, 88, 97, 99, 105, 109, 112, 115, 119, 127, 136, 140, 156, 166, 170, 182, 183, 198, 200, 202, 205, 211, 219, 232, 240, 242, 243, 259, 265, 269, 285, 292, 303, 309, 320, 330, 331, 339, 347, 349, 356, 364, 368, 375, 392, 398, 404, 408, 421, 425, 433, 434, 440, 449, 453, 463, 537, 545, 550, 556, 562, 569, 570, 572, 581, 583, 587, 588, 629, 632, 640, 642, 646, 655, 880, 885, 898, 908, 939, 1057, 1065, 1071, 1076, 1078, 1083, 1094, 1100, 1111, 1123, 1131, 1132, 1148, 1152, 1162, 1167, 1220, 1252, 1277], "q = (0, 0, 3/2)": [65, 68, 68, 82, 82, 93, 93, 96, 111, 111, 117, 125, 125, 139, 149, 149, 153, 170, 170, 178, 182, 198, 198, 204, 207, 207, 214, 220, 220, 227, 252, 255, 255, 284, 286, 286, 311, 320, 320, 328, 331, 331, 339, 339, 360, 362, 362, 395, 395, 398, 406, 406, 430, 430, 430, 437, 448, 448, 448, 467, 547, 547, 553, 553, 558, 562, 572, 572, 581, 581, 581, 582, 637, 637, 643, 643, 646, 650, 866, 866, 912, 912, 958, 1058, 1058, 1072, 1072, 1087, 1094, 1094, 1096, 1120, 1120, 1126, 1129, 1129, 1158, 1158, 1162, 1222, 1251, 1285]}, "dispersion_cm-1": {"(ζ, 0, 0)": {"ζ = 0": [0, 0, 0, 63, 64, 103, 103, 109, 120, 120, 132, 133, 133, 138, 152, 153, 157, 159, "…", 1160, 1165, 1236, 1238, 1280], "ζ = 3/4*": [46, 56, 66, 75, 82, 91, 94, 102, 112, 114, 119, 123, 129, 140, 142, "…", 1157, 1166, 1220, 1252, 1281], "ζ = 3/2": [55, 63, 67, 75, 83, 88, 97, 99, 105, 109, 112, 115, 119, 127, 136, "…", 1162, 1167, 1220, 1252, 1277]}, "(ζ, ζ, 0)": {"ζ = 0": [0, 0, 0, 63, 64, 103, 103, 109, 120, 120, 132, 133, 133, 138, 152, 153, 157, 159, "…", 1160, 1165, 1236, 1238, 1280], "ζ = 1/3*": [51, 58, 67, 75, 82, 86, 88, 98, 101, 108, 115, 121, 130, 134, 143, "…", 1156, 1170, 1222, 1253, 1276], "ζ = 1/2": [55, 63, 67, 75, 83, 88, 97, 99, 105, 109, 112, 115, 119, 127, 136, "…", 1162, 1167, 1220, 1252, 1277]}, "(0, 0, ζ)": {"ζ = 0": [0, 0, 0, 63, 63, 103, 103, 109, 120, 120, 132, 133, 133, 139, 152, 152, 158, 163, 163, 165, 177, 193, 193, 196, "…", 1160, 1160, 1163, 1211, 1249, 1289], "ζ = 3/4*": [37, 37, 38, 71, 80, 90, 102, 108, 117, 119, 126, 130, 132, 139, 145, "…", 1161, 1163, 1216, 1251, 1287], "ζ = 3/2": [65, 68, 68, 82, 82, 93, 93, 96, 111, 111, 117, 125, 125, 139, 149, 149, 153, 170, 170, 178, 182, 198, 198, "…", 1158, 1158, 1162, 1222, 1251, 1285]}}, "density_of_states": {"bin_width_cm-1": 100, "percent_of_modes": [7, 15, 13, 13, 10, 12, 6, 0, 3, 2, 7, 9, 3]}, "mean_frequency_cm-1": 509, "mean_frequency_by_element_cm-1": {"Sn": 216, "W": 215, "P": 653, "O": 521}, "debye_temperature_of_the_mean_frequency_K": 976, "widest_gap_cm-1": 207, "branch_groups": [{"branches": 36, "range_cm-1": [0, 292], "kinetic_energy_percent": {"O": 64, "Sn": 19, "P": 10}}, {"branches": 23, "range_cm-1": [302, 454], "kinetic_energy_percent": {"O": 86}}, {"branches": 1, "range_cm-1": [463, 467], "kinetic_energy_percent": {"O": 91}}, {"branches": 12, "range_cm-1": [536, 590], "kinetic_energy_percent": {"O": 59, "P": 38}}, {"branches": 6, "range_cm-1": [623, 659], "kinetic_energy_percent": {"O": 57, "P": 39}}, {"branches": 4, "range_cm-1": [866, 918], "kinetic_energy_percent": {"O": 78, "P": 22}}, {"branches": 1, "range_cm-1": [935, 958], "kinetic_energy_percent": {"O": 77, "P": 23}}, {"branches": 16, "range_cm-1": [1056, 1170], "kinetic_energy_percent": {"O": 76, "P": 24}}, {"branches": 2, "range_cm-1": [1211, 1253], "kinetic_energy_percent": {"O": 64, "P": 36}}, {"branches": 1, "range_cm-1": [1276, 1289], "kinetic_energy_percent": {"O": 66, "P": 34}}], "zero_point_energy_meV_per_atom": 94.6, "vibrational_free_energy_meV_per_atom": {"50 K": 94, "100 K": 93, "200 K": 85, "298 K": 72, "600 K": -1, "1000 K": -148}, "vibrational_entropy_J_per_K_mol_atoms": {"50 K": 1.2, "100 K": 4.2, "200 K": 10.6, "298 K": 16.2, "600 K": 29.4, "1000 K": 40.9}, "isochoric_heat_capacity_J_per_K_mol_atoms": {"50 K": 2.5, "100 K": 6.4, "200 K": 12.3, "298 K": 16.0, "600 K": 21.3, "1000 K": 23.4}, "isochoric_specific_heat_at_298_K_J_per_g_K": 0.489, "mean_on_site_force_constant_N_per_m": {"Sn": 474, "W": 789, "P": 1019, "O": 376}, "rms_displacement_along_one_axis_at_298_K_Å": {"Sn": 0.068, "W": 0.062, "P": 0.072, "O": 0.109}, "rms_displacement_along_one_axis_at_0_K_Å": {"Sn": 0.031, "W": 0.027, "P": 0.039, "O": 0.061}, "rms_displacement_by_axis_at_298_K_Å": {"Sn": {"c": 0.07, "perpendicular to c": 0.067}, "W": {"c": 0.064, "perpendicular to c": 0.061}, "P": {"c": 0.077, "perpendicular to c": 0.07}, "O": {"c": 0.116, "perpendicular to c": 0.106}}}, "ground_state": {"method": "r²SCAN", "program": "dft", "energy_above_hull_meV_per_atom": 5, "magnetic_order": "none"}, "notes_on_the_results": {"notes": ["The zone's boundary is listed only where a wave doubles the cell. The softest mode there has 58% of its kinetic energy on O, 23% on Sn and 13% on P. O moves furthest.", "The remaining notes are on the crystal's structure and ground state.", "The crystal's relaxation moved far from the starting structure."]}, "run_times": {"this_property": ["r²SCAN single point, 307 runs: from 8 s (34 atoms, 4×4×4 k-mesh) to 2.5 min (68 atoms, 32 k-points) on 16 vCPUs, summing to 3.3 h.", "r²SCAN DFPT permittivity and Born charges with their ground state (34 atoms, 25 k-points, further k-points of its own for the field's response): 13 s on 16 vCPUs (AMD EPYC).", "phonopy, phonon spectrum and thermal properties from given force constants (34 atoms): 16 s on 4 vCPUs (AMD EPYC).", "phonopy, phonon density of states from given force constants (34 atoms): 7 s on 4 vCPUs (AMD EPYC).", "phonopy, phonon dispersion from given force constants (34 atoms): 2 s on 4 vCPUs (AMD EPYC).", "Together these used 54 vCPU-hours."]}}